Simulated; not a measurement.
{"formula": "Rb2PdF6", "space_group": "Fm-3m", "property": "band gap", "method": {"name": "HSE06, without phonons or spin–orbit coupling, but for the values that name the coupling", "program": "dft", "known_error": "We have no test on such crystals, and in our tests on nine compounds of Pd, Pt or Ir without moments, none an oxide, fluoride or chloride, HSE06 missed the measured gap by 0.3 eV on average, either way."}, "notes": ["If this gap lies between the filled and the empty d levels of Pd, excitations within that shell can absorb light far below it."], "structure": {"cell": {"a": 8.538}, "sites": [["Rb", "8c", 0.25, 0.25, 0.25], ["Pd", "4a", 0, 0, 0], ["F", "24e", 0.2246, 0, 0]], "relaxed_in": "r²SCAN", "starting_structure": "a calculated one from the Materials Project"}, "values": {"band_gap_eV": 4.61, "gap_type": "direct", "valence_top_at": "X", "conduction_bottom_at": "X", "least_direct_gap_eV": 4.61, "band_gap_with_spin_orbit_eV": 4.52}, "ground_state": {"method": "r²SCAN", "program": "dft", "energy_above_hull_meV_per_atom": 0, "band_gap_eV": 2.82, "magnetic_order": "none"}, "notes_on_the_results": {"notes": ["The gap with spin–orbit coupling is HSE06's, less the 0.09 eV that the coupling takes from the gap in r²SCAN on this structure."]}, "run_times": {"this_property": ["HSE06 single point (9 atoms, 4×4×4 k-mesh): 9 s on 16 vCPUs (AMD EPYC).", "r²SCAN+SOC single point with band energies (9 atoms, 4×4×4 k-mesh, with a search for the band edges over many further k-points): 5 s on 16 vCPUs (AMD EPYC).", "Together these used 3.7 vCPU-minutes.", "Of these, the runs added for a study of the band edges with spin–orbit coupling (methods run: r²SCAN+SOC) used 80 vCPU-seconds.", "A calculation may also rest on runs that weren't added for it."]}}